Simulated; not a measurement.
{"step": "N2H4* → 2 NH2*", "covered_by": "PF3*, 3 in the cell, or 2.9 a nm²", "face": "Ir(111)", "about": "Part of a network of reactions for the thermal atomic layer deposition of Ir on itself. The slab was cut from the crystal at rev-vdW-DF2's lattice (a = 3.859 Å), and is 11.1 Å thick, with its lowest 67% of atoms held. In rev-vdW-DF2's tests of this slab with Cl, CO and an adatom, a finer k-mesh than the energies' moved an energy of adsorption by up to 0.02 eV (1.0%), a wider cell (where the site was the same) by 0.05 eV (2.3%), and more held layers by 0.06 eV (2.9%), where the percentages are of those energies' mean size.", "method": "Plane-wave PAW DFT in our DFT code. rev-vdW-DF2 made the structures and vibrations, from starts that learned potentials proposed, and r²SCAN+rVV10, optB88-vdW and RPBE are single points on those structures. optB88-vdW is close kin to rev-vdW-DF2, so their agreement shows little. RPBE has no dispersion, so it binds large fragments too weakly, to the slab and to each other. A star marks what is adsorbed. Energies are electronic, with no zero-point energy unless they say so. PET-MAD ran with D3 dispersion. The slab is Ir96, with its lowest 64 atoms held, in a cell of 1.03 nm² by 27.5 Å, with a dipole correction. Its k-mesh is 2×2 shifted for structures and 3×3 shifted for energies, which are extrapolated from a Gaussian smearing of 0.2 eV. Each energy had a search for lower electronic states. rev-vdW-DF2's also tested for a magnet, and the other methods have spin only where it found one. In a bond or a structure the slab's atoms are marked (s) and the layer's (l), and z is from the slab's highest atom under the layer alone. Atoms count as bonded within 1.22 times the sum of their covalent radii plus 0.1 Å, and hollows of different stacking aren't told apart. Wavenumbers are with the slab held still, so by the reduced mass the stretch of a bond to one of its atoms is too low, by up to about half where that atom is much the lighter. The layer is held still too, so the stretch of a heavy atom's bond to one of its light atoms can be several times too low. The layer's copies are spectators, and whatever the equation names is added to them. Every structure has that same count, which stay whole on the slab but are arranged anew, and its energy is taken against the layer alone, as its own search arranged it, which needn't be the lowest way. What is added can squeeze the spectators into the rest of a small cell, which can cost more than on a wide face at this coverage. Only a metal atom that is added, bare or in a complex, may bond to spectators, and not if one of its ligands is their like. Any other bond to one counts as another species, and so as another step. Whether such a layer would form, or last at a process's temperature, isn't tested here. Each reactant and product is at its lowest found, in a cell of its own with the whole layer.", "the_layer_alone_in_rev-vdW-DF2": {"copies_by_their_bonds": {"P to 1 Ir": 3}}, "search": "The learned potential PET-MAD began 18 scans and 40 guesses with the bonds half made, tried tops in 64 further arrangements of the spectators, and refined the lowest. DFT tried 3 of its lowest paths, and a lower one may exist. Moves between sites, of the spectators too, are taken to be faster than the step.", "known_errors": ["Against 15 barriers of small molecules on Ru, Rh, Ir and NiAl, derived from measurements (three are those of functionals that match molecular beams, one of them RPBE), the mean absolute error was 0.41 eV (46% of the mean size) in rev-vdW-DF2, 0.50 (55%) in r²SCAN+rVV10, 0.35 (39%) in optB88-vdW and 0.16 (18%) in RPBE. On average rev-vdW-DF2 put the 7 from the gas 0.56 eV (77%) too low, the 5 splittings on the surface 0.29 eV (31%) too low and the 3 recombinations 0.28 eV (22%) too high. In rev-vdW-DF2, 29 differences between them of over 0.2 eV (0.87 on average) were 58% off, and 86% had the right sign. So rev-vdW-DF2 missed our pass mark (0.2 eV and 25%, with differences under 50% off and 85% right in sign). RPBE met it. Trends between faces are barely tested. No measured case had a halogen, a precursor or a large ligand, or was on Mo or a silicide.", "That check is of clean faces. Among spectators only two values were checked, water's binding among O on Ru and CO's barrier to burning among O on Rh (with 0.44 of a layer, against the measured 0.5), and the mean absolute error was 0.18 eV (20% of the mean size) in rev-vdW-DF2, 0.33 (37%) in r²SCAN+rVV10, 0.18 (21%) in optB88-vdW and 0.27 (30%) in RPBE. These are too few for a pass.", "A lower arrangement may exist. A fragment that is no step's reactant has seldom had such a start.", "Of 161 random states and tops on covered faces, a search twice as long from another seed found one lower by over 0.1 eV for 29 (18%), by 1.12 eV at most, and only a higher one for 25. It found one for 1 of the 2 that had none.", "In 14 random cases with no spin in the narrower cells, VASP's r²SCAN+rVV10 gave the saddles' heights over their two ends within 0.008 eV of this program's on average (1.0% of their mean size), and 0.04 eV at worst."], "outcome": "The top is a saddle that was converged on DFT's forces, with a negative curvature along its mode. DFT relaxations from its two sides gave the structures before and after it. Those could stop at 0.05 eV/Å, so either may be a shelf and no true minimum.", "top_above_the_reactants_eV": {"covered": {"rev-vdW-DF2": 0.31, "r²SCAN+rVV10": 0.38, "optB88-vdW": 0.28, "RPBE": 0.32, "range": "0.10 eV, 31% of their mean size (0.10 eV without RPBE)"}, "clean": {"rev-vdW-DF2": 0.23, "r²SCAN+rVV10": 0.32, "optB88-vdW": 0.18, "RPBE": 0.2}}, "top_above_the_free_molecule_eV": {"covered": {"rev-vdW-DF2": -1.49, "r²SCAN+rVV10": -1.61, "optB88-vdW": -1.5, "RPBE": -0.44, "range": "1.17 eV, 93% of their mean size (0.12 eV without RPBE)", "signs": "agree"}, "clean": {"rev-vdW-DF2": -1.5, "r²SCAN+rVV10": -1.67, "optB88-vdW": -1.46, "RPBE": -0.54}}, "top_above_the_products_eV": {"covered": {"rev-vdW-DF2": 1.32, "r²SCAN+rVV10": 1.5, "optB88-vdW": 1.28, "RPBE": 1.23, "range": "0.27 eV, 20% of their mean size (0.22 eV without RPBE)"}, "clean": {"rev-vdW-DF2": 1.4, "r²SCAN+rVV10": 1.59, "optB88-vdW": 1.36, "RPBE": 1.32}}, "reaction_energy_eV": {"covered": {"rev-vdW-DF2": -1.01, "r²SCAN+rVV10": -1.12, "optB88-vdW": -1.01, "RPBE": -0.91, "range": "0.21 eV, 21% of their mean size (0.11 eV without RPBE)", "signs": "agree"}, "clean": {"rev-vdW-DF2": -1.17, "r²SCAN+rVV10": -1.27, "optB88-vdW": -1.18, "RPBE": -1.12}}, "rise_of_the_top_from_the_clean_face_eV": {"rev-vdW-DF2": 0.01, "r²SCAN+rVV10": 0.06, "optB88-vdW": -0.04, "RPBE": 0.1, "range": "0.14 eV, of values near zero (0.10 eV without RPBE)", "signs": "differ"}, "rates": {"about": "By transition-state theory, at kT/h over the highest in free energy of the top and the two sides, with no tunnelling, diffusion or count of equivalent paths. Where two fragments meet, a constant is per site, and is to be multiplied by both coverages. The adsorbate's atoms vibrate harmonically on a rigid slab, with imaginary modes and those under 50 cm⁻¹ raised to that, which understates the entropy of what is loosely bound. They leave out the layer's own vibrations and the entropy of its arrangements.", "°C": [200, 300, 400], "forward": {"rev-vdW-DF2_zero_point_change_to_the_top_eV": -0.1, "rev-vdW-DF2_prefactor_over_the_top_at_300_°C_per_s": "4.7e+12", "log10_rate_constant_per_s": {"rev-vdW-DF2": [10.3, 10.8, 11.1], "r²SCAN+rVV10": [9.6, 10.2, 10.6], "optB88-vdW": [10.7, 11.1, 11.4], "RPBE": [10.2, 10.7, 11.0], "range": [1.1, 0.9, 0.8], "range_without_RPBE": [1.1, 0.9, 0.8]}}, "backward": {"rev-vdW-DF2_zero_point_change_to_the_top_eV": -0.04, "rev-vdW-DF2_prefactor_over_the_top_at_300_°C_per_s": "1.4e+13", "log10_rate_constant_per_s": {"rev-vdW-DF2": [-0.5, 1.9, 3.6], "r²SCAN+rVV10": [-2.5, 0.3, 2.2], "optB88-vdW": [-0.2, 2.2, 3.9], "RPBE": [0.4, 2.7, 4.3], "range": [2.9, 2.4, 2.1], "range_without_RPBE": [2.3, 1.9, 1.7]}}, "from_the_gas": {"about": "Of an ideal gas that is trapped at every collision, and then either leaves or takes this step, on 15 sites a nm². It assumes a free way to where the path begins, which may be a ready hole in the layer, so the real chance may be orders of magnitude lower.", "collisions_per_site_and_s_at_10_Pa": [14000.0, 13000.0, 12000.0], "log10_chance_per_collision_if_the_way_in_is_free": {"rev-vdW-DF2": [0.0, 0.0, 0.0], "r²SCAN+rVV10": [0.0, 0.0, 0.0], "optB88-vdW": [0.0, 0.0, 0.0], "RPBE": [-0.4, -0.9, -1.3], "range": [0.4, 0.9, 1.3], "range_without_RPBE": [0.0, 0.0, 0.0]}}}, "in_rev-vdW-DF2": {"apart": {"N2H4*": "N to 1 Ir (×2)", "NH2*": "N to 2 Ir"}, "along_the_path": {"before": {"eV_against_the_top_on_the_structures_mesh": -0.3, "parting_N1–N4_Å": 1.49, "bonded": "N to 1 Ir (×2)"}, "top": {"eV_against_the_top_on_the_structures_mesh": 0.0, "parting_N1–N4_Å": 1.95, "bonded": "N to 1 Ir (×2)"}, "after": {"eV_against_the_top_on_the_structures_mesh": -0.11, "parting_N1–N4_Å": 2.94, "bonded": "N to 1 Ir (×2)"}}, "at_the_top": {"bonds_to_the_slab_Å": {"N1–Ir(s)": [2.0], "N4–Ir(s)": [2.0]}, "own_bonds_Å": {"N1–H2": 1.03, "N1–H3": 1.03, "N4–H5": 1.03, "N4–H6": 1.03}, "bader_charge_e": 0.04, "bader_charges_e": {"N1": -0.78, "H2": 0.4, "H3": 0.4, "N4": -0.77, "H5": 0.39, "H6": 0.4}, "work_function_eV": {"the_layer_alone": 5.55, "with_it": 4.76}, "wavenumbers_cm-1": "241i 151 180 263 494 510 596 667 834 840 853 906 1448 1469 3310 3317 3427 3432", "to_the_nearest_spectators_Å": ["H3–F(l) 2.49", "H2–F(l) 2.50", "N4–P(l) 3.37"], "structure_Å": "N1 0.00 0.00 1.84; H2 -0.62 -0.63 2.38; H3 0.85 0.23 2.37; N4 -0.97 1.69 1.87; H5 -1.81 1.44 2.42; H6 -0.33 2.28 2.41; Ir(s) 0.15 -0.28 -0.13; Ir(s) -1.19 2.05 -0.09; F(l) 2.87 1.58 2.90; F(l) -2.78 -1.77 2.90; P(l) -2.67 4.59 2.13"}}, "doubts": ["The barrier to getting through the layer from the gas has no estimate here, and may be what limits this step.", "Some of these results are doubtful; see the notes after them."], "notes_on_the_results": {"doubts": ["In rev-vdW-DF2 the minimum just after the top is shallow, and lies about 1.20 eV above the products' own states. The way on from there wasn't followed, so the barrier may be too low."]}, "run_times": ["a search for a fragment's layers with the learned potential PET-MAD (128 atoms): 2,328 s on 16 vCPUs (AMD EPYC).", "anneals by molecular dynamics, and relaxations with a learned potential, and not DFT (108 atoms): 124 s on one shared H100.", "relaxations with a learned potential, and not DFT (108 atoms): 2 s on one shared H100.", "rev-vdW-DF2 relaxation of a slab in our DFT code, 5 runs (108 atoms): 72 to 129 s each on 16 vCPUs (AMD EPYC).", "rev-vdW-DF2 single point on a slab in our DFT code, with a search for lower electronic states, 3 runs (108 to 114 atoms): 36 to 731 s each on 16 vCPUs (AMD EPYC).", "a search for a fragment's poses with the learned potential PET-MAD (102 atoms): 273 s on 16 vCPUs (AMD EPYC).", "a search for a step's saddles with the learned potential PET-MAD, 2 runs (102 to 114 atoms): 849 to 1,310 s each on 16 vCPUs (AMD EPYC, Intel Xeon).", "a search for a fragment's poses among spectators with the learned potential PET-MAD (114 atoms): 459 s on 16 vCPUs (Intel Xeon).", "rev-vdW-DF2 search for a saddle and its ends in our DFT code, with the learned potential PET-MAD choosing the steps (114 atoms): 966 s on 16 vCPUs (AMD EPYC).", "r²SCAN+rVV10 single point on a slab in our DFT code, with a search for lower electronic states, 2 runs (108 to 114 atoms): 253 to 838 s each on 16 vCPUs (AMD EPYC, Intel Xeon).", "optB88-vdW single point on a slab in our DFT code, with a search for lower electronic states, 2 runs (108 to 114 atoms): 64 to 278 s each on 16 vCPUs (AMD EPYC, Intel Xeon).", "RPBE single point on a slab in our DFT code, with a search for lower electronic states, 2 runs (108 to 114 atoms): 71 to 76 s each on 16 vCPUs (AMD EPYC).", "rev-vdW-DF2 force constants of an adsorbate by finite differences in our DFT code (114 atoms): 1,044 s on 16 vCPUs (Intel Xeon)."]}